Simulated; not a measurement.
{"formula": "SrCaY2", "space_group": "P4mm", "property": "Bader charges", "method": {"name": "r²SCAN, with Bader's analysis of the density", "program": "our DFT code", "known_error": "In our tests on over 100 crystals, our DFT code's and VASP's mean charges of an element differed by 0.01 e in the median, and by about 0.3 e at most, in perchlorates, where our DFT code's match a calculation with all the electrons."}, "notes": ["A Bader charge is not an oxidation state: in a salt it's usually smaller, and in an alloy it also counts how the atoms share the space.", "Our own script averages the atoms' charges, and gives any maximum of the density on a bond between two like atoms of a non-metal or metalloid to those atoms.", "Electrons between the atoms, as in an electride, count as an atom's unless the density has a maximum there.", "The remaining notes are on the crystal's structure and ground state.", "r²SCAN can give a metal moments that are too large, or that the real one lacks, and can choose the wrong order."], "caution": "Some of these results are doubtful; see the notes after them.", "structure": {"cell": {"a": 3.858, "c": 10.893}, "sites": [["Sr", "1a", 0, 0, 0], ["Ca", "1b", 0.5, 0.5, 0.2961], ["Y", "1a", 0, 0, 0.5306], ["Y", "1b", 0.5, 0.5, 0.7305]], "relaxed_in": "r²SCAN", "starting_structure": "a calculated one from the Alexandria database"}, "values": {"mean_charges_e": {"Sr": 0.81, "Ca": 0.66, "Y": null}, "mean_basin_volumes_Å3": {"Sr": 32.5, "Ca": 30.5, "Y": 47.3}, "electrons_outside_the_atoms_per_formula_unit": null}, "ground_state": {"method": "r²SCAN", "program": "our DFT code", "energy_above_hull_meV_per_atom": 104, "magnetic_order": "ferromagnetic"}, "notes_on_the_results": {"notes": ["The density has maxima away from the nuclei, whose 0.44 electrons per formula unit belong to no atom.", "Some are so faint that a small change of the density could remove them. Y has −0.52 e with them and about −0.74 without, so its charge is not settled.", "The basins leave out 3% of the cell, where the density is under 0.001 electrons per bohr³ or belongs to no atom."]}, "run_times": {"this_property": ["Our DFT code, r²SCAN single point with Bader charges, 2 runs (4 atoms, 1,296 k-points, spin-polarised): 3.2 to 5.7 min each on 4 vCPUs (Intel Xeon)."]}}